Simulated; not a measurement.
{"formula": "Ti3Mn2Rh", "space_group": "P4/mmm", "property": "orbital make-up of the electronic states", "method": {"name": "r²SCAN, with Löwdin's projections of the states", "program": "our DFT code", "known_error": "In our tests on 61 crystals, our DFT code and VASP agreed within 0.05 eV on a centre and 1 point on a share nine times in ten, but another choice of orbitals often changes a share by 10 to 60% of itself, and typically moves a centre by 0.1 eV, or by 0.3 for an early metal's d and 0.7 for a metal's p."}, "notes": ["Our DFT code projects the states on free atoms' orbitals, made orthogonal by Löwdin's method, and our own script averages over energy, so counts and shares are approximate.", "A shell's centre is the mean energy of the middle 80% of its filled states, over all its element's atoms, and its marks are the means around their 10% and 90% points. Its count includes its share of the bonds, so a formally empty shell has one too.", "Energies are from the Fermi level, and states are counted down to −12 eV, or −17 for Ti 3d. A shell may have gaps between its marks, so its centre is a mean and needn't be a level. Weight in a distant band can pull a mark far out, and the centre too.", "Densities of states are of both spins, and are converged to about 5%, except beside narrow peaks and in dips. Those at the Fermi level are averaged over about 0.1 eV, so beside a steep edge they take in its tail.", "The rest of the states lies in shells that aren't named, such as most elements' outer s, or in no orbital, as between the atoms. Most metals' empty p shells aren't projected on, so their neighbours' counts and shares take in part of that weight.", "The remaining notes are on the crystal's structure and ground state.", "r²SCAN can give a metal moments that are too large, or that the real one lacks, and can choose the wrong order."], "values": {"filled_shells": {"Ti 3d": {"electrons_per_atom": 2.9, "centre_eV": -2.03, "lower_mark_eV": -4.0, "upper_mark_eV": -0.6}, "Mn 3d": {"electrons_per_atom": 6.0, "centre_eV": -1.63, "lower_mark_eV": -3.0, "upper_mark_eV": -0.6}, "Rh 4d": {"electrons_per_atom": 8.3, "centre_eV": -3.45, "lower_mark_eV": -4.7, "upper_mark_eV": -1.8}}, "states_at_the_fermi_level_per_eV_per_atom": 0.45, "mean_states_per_eV_per_atom_in_ranges_from_the_fermi_level": {"−1.5 to 0 eV": 1.2, "−0.3 to 0 eV": 0.57, "0 to 0.3 eV": 0.47, "0 to 1.5 eV": 0.86}, "shares_at_the_fermi_level_percent": {"Mn 3d": 50, "Ti 3d": 28, "Rh 4d": 6, "the rest": 16}, "states_at_the_fermi_level_per_eV_per_atom_of_its_element": {"Ti 3d": 0.26, "Mn 3d": 0.68, "Rh 4d": 0.16}}, "structure": {"cell": {"a": 3.006, "c": 9.074}, "sites": [["Ti", "1a", 0, 0, 0], ["Ti", "2g", 0, 0, 0.3214], ["Mn", "2h", 0.5, 0.5, 0.166], ["Rh", "1d", 0.5, 0.5, 0.5]], "relaxed_in": "r²SCAN", "starting_structure": "a calculated one from the Open Quantum Materials Database"}, "ground_state": {"method": "r²SCAN", "program": "our DFT code", "energy_above_hull_meV_per_atom": 11, "magnetic_order": "ferrimagnetic"}, "notes_on_the_results": {"notes": ["Within 1.5 eV of the Fermi level the density of states, per eV and atom and averaged over about 0.1 eV, is highest (1.71) at the lower end of that range. Within 1.5 eV of the Fermi level it is lowest (0.39) at +0.45 eV."]}, "run_times": {"this_property": ["Our DFT code, r²SCAN single point with density of states (6 atoms, 576 k-points, 3,872-point k-mesh for the density of states, spin-polarised): 37 s on 16 vCPUs (AMD EPYC)."]}}